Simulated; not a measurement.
{"formula": "Mg2Cu4Zn3", "space_group": "C2/m", "property": "electric field gradients and quadrupole couplings", "method": {"name": "r²SCAN", "program": "dft", "known_error": "In our tests on 74 crystals, 83 quadrupole couplings of various elements lay typically 10% from the measured ones, and within 25% four times in five, though small ones can be far off."}, "notes": ["The gradients are for atoms at rest. Vzz is the tensor's principal value of largest size. A coupling is the size of eQVzz/h, for the isotope's tabulated quadrupole moment Q (Stone, IAEA, INDC(NDS)-0833, 2021). A site's number counts its element's sites in the structure's order."], "caution": "Some of these results are doubtful; see the notes after them.", "structure": {"cell": {"a": 12.427, "b": 4.284, "c": 4.957, "beta": 110.18}, "sites": [["Mg", "4i", 0.3385, 0, 0.6784], ["Cu", "4i", 0.2242, 0, 0.0955], ["Cu", "4i", 0.4399, 0, 0.232], ["Zn", "2a", 0, 0, 0], ["Zn", "4i", 0.1074, 0, 0.582]], "relaxed_in": "r²SCAN", "starting_structure": "a calculated one from the Alexandria database"}, "values": {"sites": {"Mg": {"Vzz_1e21_V_per_m2": -0.36, "asymmetry": 0.54, "isotope": "25Mg", "quadrupole_coupling_size_MHz": 1.71, "highest_NQR_line_MHz": 0.489}, "Cu1": {"Vzz_1e21_V_per_m2": 1.58, "asymmetry": 0.2, "Vzz_axis": "at 28° to its shortest bond (to Zn)", "isotope": "63Cu", "quadrupole_coupling_size_MHz": 8.41, "highest_NQR_line_MHz": 4.23}, "Cu2": {"Vzz_1e21_V_per_m2": -0.57, "asymmetry": 0.3, "Vzz_axis": "at 90° to its shortest bond (to Zn)", "isotope": "63Cu", "quadrupole_coupling_size_MHz": 3.04, "highest_NQR_line_MHz": 1.54}, "Zn1": {"Vzz_1e21_V_per_m2": 2.08, "asymmetry": 0.37, "isotope": "67Zn", "quadrupole_coupling_size_MHz": 6.15, "highest_NQR_line_MHz": 1.8}, "Zn2": {"Vzz_1e21_V_per_m2": 1.23, "asymmetry": 0.92, "isotope": "67Zn", "quadrupole_coupling_size_MHz": 3.64, "highest_NQR_line_MHz": 0.974}}}, "ground_state": {"method": "r²SCAN", "program": "dft", "energy_above_hull_meV_per_atom": 102, "magnetic_order": "none"}, "notes_on_the_results": {"notes": ["At Cu1, a coarser mesh of k-points changes the gradient by 6%.", "At Cu2, a coarser mesh of k-points changes the gradient by 19%.", "By Löwdin's projections, Cu1's d orbitals hold 9.84 electrons, and dxy + dx²−y² − (dxz + dyz)/2 − dz² is 0.00, with z along the axis of Vzz; Cu2's d orbitals hold 9.84 electrons, and dxy + dx²−y² − (dxz + dyz)/2 − dz² is −0.01, with z along the axis of Vzz. These counts move charge from anions to cations, so they compare only between sites with like neighbours, and to about 0.03 electron. A positive imbalance makes Vzz more positive, but uneven p orbitals, which aren't counted, often outweigh it.", "At Mg, Zn1 and Zn2, a coarser mesh of k-points may change the gradient by up to a quarter, or by 0.04 × 10²¹ V/m² where it is small.", "Where the asymmetry is near 1, Vzz's sign and axis say little."]}, "run_times": {"this_property": ["r²SCAN single point with electric field gradients, 2 runs (9 atoms): 32 s (1,625 k-points) and 35 s (3,360 k-points) on 16 vCPUs.", "r²SCAN single point (9 atoms, 800 k-points): 27 s on 16 vCPUs (Intel Xeon).", "Together these used 25 vCPU-minutes."]}}